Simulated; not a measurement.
{"formula": "Cu2Br13", "space_group": "P-1", "property": "orbital make-up of the electronic states", "method": {"name": "r²SCAN+rVV10, with Löwdin's projections of the states", "program": "our DFT code", "known_error": "In our tests on 61 crystals, our DFT code and VASP agreed within 0.05 eV on a centre and 1 point on a share nine times in ten, but another choice of orbitals often changes a share by 10 to 60% of itself, and typically moves a centre by 0.1 eV, or by 0.3 for an early metal's d and 0.7 for a metal's p."}, "notes": ["Our DFT code projects the states on free atoms' orbitals, made orthogonal by Löwdin's method, and our own script averages over energy, so counts and shares are approximate.", "A shell's centre is the mean energy of the middle 80% of its filled states, over all its element's atoms, and its marks are the means around their 10% and 90% points. Its count includes its share of the bonds, so a formally empty shell has one too.", "Energies are from the valence-band top, and states are counted down to −12 eV, or −17 for Br 4p. A shell may have gaps between its marks, so its centre is a mean and needn't be a level. Weight in a distant band can pull a mark far out, and the centre too.", "The shares of the highest filled and the lowest empty state are means over any states that are degenerate with them. Those within 0.3 eV can differ, since a flatter band nearby can outweigh that state.", "The rest of the states lies in shells that aren't named, such as most elements' outer s, or in no orbital, as between the atoms. Most metals' empty p shells aren't projected on, so their neighbours' counts and shares take in part of that weight.", "These states are calculated without spin–orbit coupling, which would split Br 4p.", "The remaining notes are on the crystal's structure and ground state.", "r²SCAN+rVV10 can choose the wrong magnetic order, or give one to a crystal that really has none."], "caution": "The crystal's structure or ground state is in some doubt; see the notes after the results.", "structure": {"cell": {"a": 8.097, "b": 7.576, "c": 7.872, "alpha": 100.2, "beta": 94.54, "gamma": 103.5}, "sites": [["Cu", "2i", 0.3237, 0.951, 0.3566], ["Br", "1a", 0, 0, 0], ["Br", "2i", 0.113, 0.113, 0.3229], ["Br", "2i", 0.1109, 0.4567, 0.7198], ["Br", "2i", 0.1933, 0.6256, 0.2483], ["Br", "2i", 0.4465, 0.5656, 0.6921], ["Br", "2i", 0.3877, 0.0375, 0.6853], ["Br", "2i", 0.5349, 0.7501, -0.0147]], "relaxed_in": "r²SCAN+rVV10", "starting_structure": "a calculated one from the Alexandria database"}, "values": {"filled_shells": {"Cu 3d": {"electrons_per_atom": 9.6, "centre_eV": -1.82, "lower_mark_eV": -3.5, "upper_mark_eV": -0.6}, "Br 4p": {"electrons_per_atom": 5.1, "centre_eV": -2.68, "lower_mark_eV": -5.4, "upper_mark_eV": -0.8}}, "shares_within_0.3_eV_of_the_valence_band_top_percent": {"Br 4p": 49, "Cu 3d": 48, "the rest": 3}, "shares_within_0.3_eV_of_the_conduction_band_bottom_percent": {"Br 4p": 49, "Cu 3d": 48, "the rest": 3}, "shares_of_the_highest_filled_state_percent": {"Br 4p": 53, "Cu 3d": 44, "the rest": 2}, "shares_of_the_lowest_empty_state_percent": {"Cu 3d": 49, "Br 4p": 48, "the rest": 3}}, "ground_state": {"method": "r²SCAN+rVV10", "program": "our DFT code", "energy_above_hull_meV_per_atom": 71, "magnetic_order": "antiferromagnetic", "kind_of_order_is_decided_in_this_method": false}, "notes_on_the_results": {"notes": ["The remaining notes are on the crystal's structure and ground state.", "The crystal's relaxation moved far from the starting structure.", "The magnetic order is undecided, since the lowest states are too close to rank with confidence.", "In r²SCAN+rVV10, a gap as narrow as this crystal's is often half the real one, or less."]}, "run_times": {"this_property": ["Our DFT code, r²SCAN+rVV10 single point with density of states (30 atoms, 48 k-points, 224-point k-mesh for the density of states, spin-polarised): 15 min on 16 vCPUs (Intel Xeon)."]}}